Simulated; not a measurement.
{"formula": "Ba4Zn3In", "space_group": "I4/mmm", "property": "orbital make-up of the electronic states", "method": {"name": "r²SCAN, with Löwdin's projections of the states", "program": "our DFT code", "known_error": "In our tests on 61 crystals, our DFT code and VASP agreed within 0.05 eV on a centre and 1 point on a share nine times in ten, but another choice of orbitals often changes a share by 10 to 60% of itself, and typically moves a centre by 0.1 eV, or by 0.3 for an early metal's d and 0.7 for a metal's p."}, "notes": ["Our DFT code projects the states on free atoms' orbitals, made orthogonal by Löwdin's method, and our own script averages over energy, so counts and shares are approximate.", "A shell's centre is the mean energy of the middle 80% of its filled states, over all its element's atoms, and its marks are the means around their 10% and 90% points. Its count includes its share of the bonds, so a formally empty shell has one too.", "In our tests against measurement (in arXiv:1505.05245 and arXiv:2007.11150), r²SCAN put the d states of Zn and Cd 1.6 to 3.2 eV too high.", "Energies are from the Fermi level, and states are counted down to −17 eV. A shell may have gaps between its marks, so its centre is a mean and needn't be a level. Weight in a distant band can pull a mark far out, and the centre too.", "Densities of states are of both spins, and are converged to about 5%, except beside narrow peaks and in dips. Those at the Fermi level are averaged over about 0.1 eV, so beside a steep edge they take in its tail.", "The rest of the states lies in shells that aren't named, such as most elements' outer s, or in no orbital, as between the atoms. Most metals' empty p shells aren't projected on, so their neighbours' counts and shares take in part of that weight.", "The empty d shell of Ba is projected on for the shares, and not for the counts.", "The d shell of Ba is wide enough to take in part of the neighbours' states, so its weight at the Fermi level can be too high.", "These states are calculated without spin–orbit coupling, which would split Ba 5p and In 5p."], "values": {"filled_shells": {"Ba 5p": {"electrons_per_atom": 6.0, "centre_eV": -14.09, "lower_mark_eV": -14.4, "upper_mark_eV": -13.8}, "Zn 3d": {"electrons_per_atom": 10.0, "centre_eV": -7.24, "lower_mark_eV": -7.3, "upper_mark_eV": -7.2}, "In 5s": {"electrons_per_atom": 1.7, "centre_eV": -4.98, "lower_mark_eV": -5.6, "upper_mark_eV": -3.7}, "In 5p": {"electrons_per_atom": 3.2, "centre_eV": -0.87, "lower_mark_eV": -4.5, "upper_mark_eV": -0.2}}, "states_at_the_fermi_level_per_eV_per_atom": 0.72, "mean_states_per_eV_per_atom_in_ranges_from_the_fermi_level": {"−1.5 to 0 eV": 0.72, "−0.3 to 0 eV": 0.72, "0 to 0.3 eV": 0.67, "0 to 1.5 eV": 0.68}, "shares_at_the_fermi_level_percent": {"Ba 5d": 53, "In 5p": 20, "In 5s": 1, "the rest": 26}, "states_at_the_fermi_level_per_eV_per_atom_of_its_element": {"Ba 5d": 0.77, "Zn 3d": 0.004, "In 5s": 0.047, "In 5p": 1.15}}, "structure": {"cell": {"a": 5.852, "c": 16.514}, "sites": [["Ba", "8g", 0, 0.5, 0.1276], ["Zn", "2a", 0, 0, 0], ["Zn", "4e", 0, 0, 0.2507], ["In", "2b", 0, 0, 0.5]], "relaxed_in": "r²SCAN", "starting_structure": "a calculated one from the Alexandria database"}, "ground_state": {"method": "r²SCAN", "program": "our DFT code", "energy_above_hull_meV_per_atom": 51, "magnetic_order": "none"}, "notes_on_the_results": {"notes": ["Within 1.5 eV of the Fermi level the density of states, per eV and atom and averaged over about 0.1 eV, is highest (1.22) at −0.50 eV. It stays above half of that from −1.08 to +1.03 eV. Within 1.5 eV of the Fermi level it is lowest (0.17) at the lower end of that range."]}, "run_times": {"this_property": ["Our DFT code, r²SCAN single point with density of states, 2 runs (8 atoms, 7×7×7 k-mesh, 12×12×12 k-mesh for the density of states): 26 to 30 s each on 16 vCPUs (Intel Xeon).", "Of these, the runs added for the analysis of the shells used 8.0 vCPU-minutes.", "Of these, the runs added for the analysis of the Fermi level used 6.9 vCPU-minutes."]}}